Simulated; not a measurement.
{"molecule": "RuCpCl(CO)", "what": "The cross section and rate for the ionisation of carbonylchloro(cyclopentadienyl)ruthenium by electrons, with its polarisability, in the gas", "formula": "C6H5ClORu", "ligands": {"Cp": "cyclopentadienyl", "CO": "carbonyl"}, "about": "Each species is calculated as one molecule in vacuum, in its lowest form found. Molecules are chosen to fill series, and some have never been made.", "series": ["The ions of MCpCl(CO), in the gas", "The ions of RuCp(CO)X, in the gas", "The ions of RuCpCl(CO)ₙ, in the gas"], "method": {"structure": "The lowest form found of the neutral, a singlet, from starts that the learned potential OrbMol-v2 proposed. It was relaxed in ωB97X-D3(BJ), in PySCF.", "cross_section": "The binary-encounter-Bethe (BEB) model of Kim and Rudd (Phys. Rev. A 50, 3954), a formula with no fitted constant, on the binding and kinetic energies of Hartree–Fock orbitals from PySCF 2.15.1. Those are in def2-TZVP. The level with the largest share (77%) of the orbital that ωB97X-D3(BJ)'s ion lacks is moved to ωB97M-V's vertical ionisation energy, as is any that lies above that, and the others keep Hartree–Fock's energies, which are often too deep. The rates depend strongly on those levels, so they're rougher than the peak. It's the total over all the ions that a collision gives, but leaves out excitation followed by autoionisation. Orbitals of like energies are listed together. Atoms beyond Ne have that basis uncontracted, and SBKJC core potentials, after Huo and Kim (Chem. Phys. Lett. 319, 576). Ionisation from those cores is left out.", "on_G₀W₀'s_levels": "The same sum, on ωB97X-D3(BJ)'s orbitals in that basis, with their binding energies from PySCF's G₀W₀ (density-fitted, by analytic continuation), and with no level moved. Each estimates a band of the photoelectron spectrum, without spin–orbit coupling, though beyond about 20 eV a real band often breaks up into satellites. Levels that DFT puts deeper than 40 eV only keep DFT's energies, and are marked so. A level's make-up is Löwdin's, in the free atoms' orbitals.", "dipole_and_polarisability": "ωB97M-V without its VV10 term, in PySCF, with all electrons in x2c-TZVPPall and diffuse functions. The polarisability is the electronic part alone, from the dipole in small static fields."}, "checks_against_measurements": ["On 1 measured peak cross section of a transition metal's compound, BEB on Hartree–Fock's levels is off by 0.30 Å² (2.0%), but that is too few to judge. BEB on G₀W₀'s levels is off by 9.7%.", "The rates, and the cross sections away from the peak, aren't checked.", "On 23 measured first photoelectron bands of transition metals' compounds (mostly closed shells), G₀W₀ is off by a mean of 0.25 eV (2.6%) and at most 0.7 eV, which passes the limit of 5% that was set beforehand. Their deeper levels aren't checked.", "On 16 measured polarisabilities (of hydrides, halides, three metallocenes and OsO4), ωB97M-V is off by a mean of 0.31 Å³ (3.6%), which passes the limit of 6% that was set beforehand, as do its trends. It had no case like this one, so this counts as unchecked."], "vertical_ionisation_energy_eV": {"ωB97M-V": 8.15, "PBE0-D3(BJ)": 8.07, "r²SCAN-D4": 8.0, "B2GP-PLYP-D3(BJ)": 8.26}, "Hartree–Fock_orbitals_[binding_eV,kinetic_eV,electrons]": [[9.5, 45.0, 2, "moved to the ionisation energy"], [10.1, 40.5, 2], [10.4, 42.9, 2], [11.0, 38.3, 2], [11.4, 37.5, 2], [11.6, 44.1, 2], [12.7, 46.1, 2], [13.0, 37.6, 2], [15.2, 32.7, 2], [15.4, 36.8, 4], [16.3, 34.1, 4], [17.6, 52.4, 4], [18.2, 49.7, 2], [20.5, 27.3, 2], [21.3, 36.4, 4], [22.2, 67.9, 2], [27.3, 18.3, 2], [27.4, 40.2, 4], [33.0, 39.2, 2], [41.2, 77.6, 2], [60.8, 59.7, 6], [88.2, 37.2, 2], [307.4, 436.0, 12], [562.3, 794.4, 2]], "BEB_cross_section_Å²": {"10 eV": 0.321, "12 eV": 1.21, "15 eV": 3.31, "20 eV": 7.3, "30 eV": 13.6, "50 eV": 19.2, "70 eV": 20.6, "100 eV": 20.4, "200 eV": 16.6, "500 eV": 9.9, "1000 eV": 6.05}, "its_peak": {"eV": 79, "Å²": 20.7}, "BEB_rate_coefficient_for_Maxwellian_electrons_m³_per_s": {"kT = 2 eV": {"value": 6.6e-16, "with_the_methods'_highest_and_lowest_ionisation_energies": [6.4e-16, 7e-16]}, "kT = 3 eV": {"value": 4.7e-15, "with_the_methods'_highest_and_lowest_ionisation_energies": [4.6e-15, 4.8e-15]}, "kT = 5 eV": {"value": 2.8e-14, "with_the_methods'_highest_and_lowest_ionisation_energies": [2.8e-14, 2.8e-14]}, "kT = 10 eV": {"value": 1.4e-13, "with_the_methods'_highest_and_lowest_ionisation_energies": [1.4e-13, 1.4e-13]}}, "on_G₀W₀'s_levels": {"G₀W₀_levels_[binding_eV,kinetic_eV,electrons,make-up]": [[8.3, 48.9, 2, "42% Ru 4d, 40% Cl 3p"], [8.6, 53.9, 2, "65% Ru 4d, 20% Cl 3p"], [8.8, 51.2, 2, "53% Ru 4d, 25% Cl 3p"], [10.3, 35.4, 2, "54% Cl 3p, 30% Ru 4d"], [10.4, 35.3, 2, "58% C 2p, 24% Cl 3p"], [10.9, 37.5, 2, "52% Cl 3p, 36% Ru 4d"], [11.1, 39.5, 2, "52% C 2p, 30% Ru 4d"], [11.8, 36.0, 2, "47% Cl 3p, 24% Ru 4d"], [14.0, 36.8, 4, "74% C 2p"], [14.2, 37.2, 2, "76% C 2p"], [14.9, 34.4, 4, "68% C 2p, 22% H 1s"], [15.7, 50.4, 2, "32% C 2p, 29% O 2p"], [15.7, 52.6, 4, "62% O 2p, 30% C 2p"], [18.6, 28.6, 2, "51% C 2p, 27% H 1s"], [18.8, 63.1, 2, "40% O 2p, 23% C 2s"], [19.1, 38.6, 4, "45% C 2p, 26% C 2s"], [23.0, 18.7, 2, "81% Cl 3s"], [23.7, 41.1, 4, "51% C 2s, 27% C 2p"], [28.1, 39.8, 2, "61% C 2s, 25% C 2p"], [34.6, 78.7, 2, "58% O 2s"], [53.7, 60.1, 6, "98% Ru 4p", "DFT's"], [77.2, 37.5, 2, "95% Ru 4s", "DFT's"], [281.4, 435.4, 12, "99% C 1s", "DFT's"], [525.2, 793.7, 2, "100% O 1s", "DFT's"]], "BEB_cross_section_Å²": {"10 eV": 0.628, "12 eV": 2.06, "15 eV": 4.79, "20 eV": 9.85, "30 eV": 17.2, "50 eV": 23.1, "70 eV": 24.4, "100 eV": 23.8, "200 eV": 19.1, "500 eV": 11.3, "1000 eV": 6.86}, "its_peak": {"eV": 74, "Å²": 24.5}, "BEB_rate_coefficient_for_Maxwellian_electrons_m³_per_s": {"kT = 2 eV": 1e-15, "kT = 3 eV": 6.9e-15, "kT = 5 eV": 3.8e-14, "kT = 10 eV": 1.8e-13}, "agreement": "Its first level, at 8.26 eV, is 1% above ωB97M-V's vertical ionisation energy without its spin–orbit shift. Its peak is 18% above that on Hartree–Fock's levels, and its rate at kT = 3 eV is 47% above theirs."}, "in_ωB97M-V": {"dipole_moment_D": 5.21, "mean_polarisability_Å³": 17.2}, "atoms_in_ωB97X-D3(BJ)_Å": "Ru 0.000 0.000 0.000; C -1.899 0.765 0.594; C -2.141 -0.530 -0.007; C -1.686 -0.488 -1.335; C -1.152 0.833 -1.590; C -1.360 1.620 -0.416; H -2.153 1.054 1.612; H -2.526 -1.408 0.511; H -1.656 -1.328 -2.029; H -0.736 1.183 -2.533; H -1.095 2.669 -0.292; Cl 1.130 -1.944 0.343; C 1.386 1.193 0.505; O 2.119 2.027 0.776", "run_times": ["ωB97X-D3(BJ) relaxations of a neutral species, with its vibrations, and its single points in four functionals and with spin–orbit coupling, and its ions at that structure, its Hartree–Fock orbitals and its dipole in small fields, in PySCF (14 atoms): 1,073 s on 8 vCPUs (Intel Xeon).", "ωB97X-D3(BJ) single points of a neutral and its cation, with the neutral's Hartree–Fock orbitals and G0W0 levels, in PySCF (14 atoms): 210 s on 8 vCPUs (AMD EPYC)."]}